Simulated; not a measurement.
{"formula": "K3NpMo2O10", "space_group": "P-1", "property": "magnetic ground state among collinear orders", "method": {"name": "r²SCAN+U (U = 1 eV on Np and 2.7 eV on Mo)", "program": "dft", "known_error": "Our tests don't give its error for the magnetic order of a compound of Np or Pu, and it can choose the wrong order, or give one to a crystal that really has none."}, "notes": ["The moments are spins alone, and a site's is that within a sphere whose radius is about 0.4 of its atom's shortest bond.", "A label such as O2 counts that element's sites, in the structure's order.", "The values with spin–orbit coupling rest on a further run, with no atom moved and the spins started along c. All the others leave it out.", "The moments on neptunium are the spins alone, without the orbital moment, which opposes the spin and is usually as large or larger. The real moments on neptunium, and their order, may be quite different, or they may vanish.", "With spin–orbit coupling a gap in r²SCAN+U is usually too narrow, so it needn't be nearer the real one than the gap without."], "caution": "Some of these results are doubtful; see the notes after them.", "structure": {"cell": {"a": 7.388, "b": 7.91, "c": 10.314, "alpha": 91.33, "beta": 94.62, "gamma": 109.39}, "sites": [["K", "2i", 0.2124, 0.341, 0.2315], ["K", "2i", 0.2679, 0.6224, 0.5956], ["K", "2i", 0.2791, 0.117, 0.9305], ["Np", "2i", 0.1414, 0.7968, 0.2615], ["Mo", "2i", 0.251, 0.6112, 0.9383], ["Mo", "2i", 0.3029, 0.1279, 0.5738], ["O", "2i", 0.0869, 0.3834, 0.9233], ["O", "2i", 0.0987, 0.5865, 0.3465], ["O", "2i", 0.1744, 0.1935, 0.6938], ["O", "2i", 0.1649, 0.7571, 0.8461], ["O", "2i", 0.1657, 0.9216, 0.4892], ["O", "2i", 0.1711, 1.0006, 0.1713], ["O", "2i", 0.3191, 0.694, 0.1043], ["O", "2i", 0.367, 0.2985, 0.4643], ["O", "2i", 0.4623, 0.6153, 0.8724], ["O", "2i", 0.4853, 0.8968, 0.3484]], "relaxed_in": "r²SCAN+U (U = 1 eV on Np and 2.7 eV on Mo)", "starting_structure": "a calculated one from the Materials Project"}, "values": {"magnetic_order": "antiferromagnetic", "kind_of_order_is_decided_in_this_method": false, "net_moment_μB_per_formula_unit": 0.0, "site_moments_μB": {"Np": [1.58, -1.58], "O2": [0.08, -0.08], "O6": [0.08, -0.08]}, "with_spin_orbit": {"sizes_of_spin_moments_μB": {"Np": 1.46}}, "without_it_on_the_same_k_points": {"sizes_of_spin_moments_μB": {"Np": 1.58}}, "list_of_orders": [{"order": "the ground state's order (spins opposed in all of the Np–Np pairs at 6.65 Å, all at 6.78 Å, all at 6.81 Å and all at 6.84 Å)", "energy_meV_per_magnetic_atom": -0.2}, {"order": "spins opposed in all of the Np–Np pairs at 6.65 Å, all at 6.78 Å, all at 6.81 Å and none at 6.84 Å", "energy_meV_per_magnetic_atom": -0.2}, {"order": "spins opposed in all of the Np–Np pairs at 6.65 Å, none at 6.78 Å, all at 6.81 Å and all at 6.84 Å", "energy_meV_per_magnetic_atom": -0.2}, {"order": "spins opposed in all of the Np–Np pairs at 6.65 Å, none at 6.78 Å, all at 6.81 Å and none at 6.84 Å", "energy_meV_per_magnetic_atom": -0.2}, {"order": "parallel spins", "energy_meV_per_magnetic_atom": 0}]}, "ground_state": {"method": "r²SCAN+U", "program": "dft", "energy_above_hull_meV_per_atom": 0}, "notes_on_the_results": {"notes": ["By their coarse meshes of k-points, the list's energies can be several meV off.", "The lowest orders that were compared lie within 1 meV per magnetic atom of each other, so in this method the crystal would order only below about 10 K, if at all, unless other pairs of spins couple more strongly.", "The magnetic order is undecided, since the lowest states are too close to rank with confidence. One of them has a net moment of 2.0 μB per formula unit, and the values are for another. Spins are opposed in all of the Np–Np pairs at 6.65 Å and in all at 6.78 Å. The spins form alternating (001) layers, 4.9 to 5.4 Å apart. With its spins parallel, the net moment is 2.00 μB per formula unit, which counts the spin outside the spheres too.", "This is the lowest state found from 17 collinear starts. The list's distances and energies, per Np, are from rougher runs with fewer k-points, on the structure relaxed from parallel spins. With the full k-points, and relaxed only where that promised a gain, this state lies 0.3 meV per Np below parallel spins. Relaxing this order promised next to no gain, so its structure is the one to which the parallel start relaxed. The gap depends on the order: in r²SCAN+U and on the same k-points, another state, with a net moment of 2.0 μB per formula unit, has a gap that is 0.05 eV narrower. The list leaves out further states, from −0.1 up.", "The electrons with a U may settle in several states, and this is the lowest that a search found in this cell."]}}